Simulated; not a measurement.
{"formula": "RbAg2Zn2Br7", "space_group": "R32", "property": "relaxed structure and formation energy", "method": {"name": "r²SCAN+rVV10", "program": "our DFT code"}, "notes": ["A learned potential took the relaxation's first steps, and DFT finished it. No distortion of lower symmetry was looked for, except any that an order of spins or orbitals brings, so the crystal may be unstable against one.", "The hull is built from a list of measured and predicted phases of these elements, in the same method. Most of those were relaxed by a learned potential and then loosely by DFT, which in a few left the potential's cell as it was.", "In our tests the cohesive energies of 22 transition metals missed by 0.4 eV per atom on average, and a compound carries its elements' errors in proportion.", "A label such as Br1 counts that element's sites, in the structure's order.", "The formation energy is relative to bcc Rb, fcc Ag, hcp Zn and solid Br₂.", "Our list of phases has no other structure of this formula, so none was compared.", "r²SCAN+rVV10 puts Cu's and Ag's filled d levels too high, so such a compound's gap is typically 1 to 2 eV too narrow, and can close."], "values": {"formation_energy_eV_per_atom": -0.855, "energy_above_hull_meV_per_atom": 144, "cohesive_energy_eV_per_atom": 2.6, "band_gap_eV": 3.12, "gap_is_direct": true, "least_direct_gap_eV": 3.12, "density_g_per_cm3": 3.29, "volume_Å3_per_atom": 41.64, "magnetic_order": "none", "dimensions_of_bonding": 3, "is_polar": false, "nearest_neighbours_Å": {"Zn–Br": 2.4, "Ag–Br": 2.6, "Rb–Br": 3.38}, "neighbours": {"Rb": "6 Br at 3.38 Å [distorted RbBr₆ trigonal prism]", "Ag": "3 Br at 2.60 Å [AgBr₃ trigonal plane]", "Zn": "4 Br (3 at 2.40 and 1 at 2.43 Å) [ZnBr₄ tetrahedron]", "Br1": "2 Zn at 2.43 Å (180° apart)", "Br2": "1 Zn at 2.40 Å, 1 Ag at 2.60 Å (Zn–Br–Ag 113°) and 1 Rb at 3.38 Å"}, "lowest_mixture_of_other_formulas": [{"formula": "ZnBr2", "space_group": "I4_1/acd", "share_of_atoms": 0.375, "formation_energy_eV_per_atom": -1.011, "structure_is_from": "the Materials Project"}, {"formula": "AgBr", "space_group": "Fm-3m", "share_of_atoms": 0.333, "formation_energy_eV_per_atom": -0.436, "structure_is_from": "the Materials Project"}, {"formula": "Rb2ZnBr4", "space_group": "P2_1/m", "share_of_atoms": 0.292, "formation_energy_eV_per_atom": -1.627, "structure_is_by_analogy": true}], "energy_above_that_mixture_meV_per_atom": 144}, "structure": {"cell": {"a": 7.154, "c": 33.818}, "sites": [["Rb", "3a", 0, 0, 0], ["Ag", "6c", 0, 0, 0.2542], ["Zn", "6c", 0, 0, 0.4282], ["Br", "3b", 0, 0, 0.5], ["Br", "18f", -0.0002, 0.3629, 0.2596]], "relaxed_in": "r²SCAN+rVV10", "before_relaxation": {"source": "a calculated one from the Alexandria database", "space_group": "R32", "cell": {"a": 7.341, "c": 34.309}, "sites": [["Rb", "3a", 0, 0, 0], ["Ag", "6c", 0, 0, 0.2543], ["Zn", "6c", 0, 0, 0.4283], ["Br", "3b", 0, 0, 0.5], ["Br", "18f", 0.0081, 0.3616, 0.2601]]}}, "repeats": [{"of": "relaxation and ground state", "report": ["VASP relaxed RbAg₂Zn₂Br₇ again in r²SCAN+rVV10, from our DFT code's structure but with its own starting spins, with VASP's own PAW files and energies of the elements. Our DFT code's values are in brackets.", "It has space group R32, with a = 7.159 Å (7.154 Å), c = 33.831 Å (33.818 Å), and no atom shifted by more than 0.004 Å within the cell.", "Formation energy: −0.857 eV per atom (−0.855).", "Volume: 41.71 Å³ per atom (41.64).", "Gap: 3.11 eV (3.12)."], "run_times": {"this_calculation": ["The learned potential PET-OMat, finite-difference Hessian to precondition DFT's relaxation, 2 runs (12 atoms): 11 to 14 s each on 4 vCPUs (AMD EPYC)."]}}], "notes_on_the_results": {"notes": ["Through its 3 Br, Ag shares corners with 3 Zn. Through its 4 Br, Zn shares corners with 3 Ag and 1 Zn (Zn–Br–Zn 180°). That count leaves out Rb.", "No moments survive from a start with parallel spins.", "The band gap is direct, at Γ. The valence bands are as high at the zone-boundary point k = (0, 0, 1.5), to within 0.01 eV. Here k is in the reciprocal axes of the conventional cell."], "on_the_method": {"known_error": "On compounds with a large volume per atom in our tests, it missed measured formation enthalpies by 0.06 eV per atom and volumes by 1.7% on average. Its competing phases and elements may have used any of our builds. Put on one zero, their energies agreed within 0.13 meV per atom in nine of ten, but about one magnetic run in fifty ended in another state."}}, "run_times": {"relaxation_and_ground_state": ["The learned potential PET-MAD, first guess at the structure, which DFT may not use (12 atoms): 13 s on 4 vCPUs (Intel Xeon).", "Our DFT code, r²SCAN+rVV10 single point (12 atoms, 25 k-points, spin-polarised): 28 s on 4 vCPUs (Intel Xeon).", "Our DFT code, r²SCAN+rVV10 relaxation (12 atoms, 25 k-points, 6 steps): 39 s on 4 vCPUs (Intel Xeon).", "Our DFT code, r²SCAN+rVV10 relaxation (12 atoms, 108 k-points, 2 steps): 15 s on 16 vCPUs (Intel Xeon).", "Our DFT code, r²SCAN+rVV10 single point with band energies (12 atoms, 25 k-points, bands at 27 k-points): 16 s on 16 vCPUs (Intel Xeon).", "Our DFT code, r²SCAN+rVV10 single point with band energies (12 atoms, 25 k-points, bands at 13 k-points): 26 s on 4 vCPUs (Intel Xeon).", "Together these used 15 vCPU-minutes."]}}